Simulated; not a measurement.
{"formula": "C17H14ClNO", "space_group": "P2_1", "property": "spin–orbit splittings at the band edges", "method": {"name": "r²SCAN with spin–orbit coupling", "program": "dft", "known_error": "In our tests on 11 semiconductors with no atom heavier than tellurium, r²SCAN's split-off energies were typically 5% under the measured ones (in Carrier and Wei, arXiv:cond-mat/0403409), while its gaps are usually too narrow, and its spin splittings have had only one test against measurement (Sakano et al., arXiv:1205.3005)."}, "notes": ["The bands, and so the gap, were made self-consistent with spin–orbit coupling, with no atom moved.", "Coordinates of k are in the reciprocal axes of the conventional cell.", "The remaining notes are on the crystal's structure and ground state.", "In a crystal of molecules, the gap in r²SCAN+rVV10 was typically 35 to 45% narrower than by G₀W₀ in our tests."], "values": {"r²SCAN_gap_without_the_coupling_eV": 3.52, "r²SCAN_gap_with_the_coupling_eV": 3.52, "valence_top_at": "zone-boundary point k = (0.5, 0, 0)", "conduction_bottom_at": "Γ", "valence_spin_splitting_meV": 0, "valence_spin_splitting_coefficient_α_eV_Å": "under 0.05", "conduction_spin_splitting_meV": 0, "conduction_spin_splitting_coefficient_α_eV_Å": "under 0.05"}, "structure": {"cell": {"a": 4.957, "b": 8.751, "c": 16.23, "beta": 94.89}, "sites": [["C", "2a", 0.025, 0.0089, 0.4223], ["C", "2a", 0.0495, 0.9906, 0.8482], ["C", "2a", 0.0486, 0.3946, 0.6344], ["C", "2a", 0.0664, 0.5, 0.0893], ["C", "2a", 0.0901, 0.8331, 0.7233], ["C", "2a", 0.1079, 0.522, 0.5059], ["C", "2a", 0.112, 0.4145, 0.9477], ["C", "2a", 0.1872, 0.9749, 0.7728], ["C", "2a", 0.1944, 0.51, 0.0146], ["C", "2a", 0.2362, 0.4225, 0.8746], ["C", "2a", 0.2602, 0.2951, 0.6205], ["C", "2a", 0.3186, 0.423, 0.4917], ["C", "2a", 0.3421, 0.1679, 0.6782], ["C", "2a", 0.3968, 0.3112, 0.5494], ["C", "2a", 0.4045, 0.6148, 0.006], ["C", "2a", 0.4424, 0.5281, 0.8678], ["C", "2a", 0.4724, 0.1248, 0.0673], ["H", "2a", 0.0523, 0.6393, 0.2948], ["H", "2a", 0.0492, 0.8328, 0.0462], ["H", "2a", 0.0577, 0.8835, 0.3103], ["H", "2a", 0.0475, 0.6099, 0.4611], ["H", "2a", 0.1239, 0.3457, 0.2976], ["H", "2a", 0.116, 0.7307, 0.7613], ["H", "2a", 0.188, 0.0869, 0.4112], ["H", "2a", 0.1747, 0.3466, 0.8237], ["H", "2a", 0.2069, 0.8208, 0.6696], ["H", "2a", 0.3104, 0.2057, 0.0741], ["H", "2a", 0.4057, 0.9665, 0.7891], ["H", "2a", 0.4217, 0.4349, 0.4357], ["H", "2a", 0.473, 0.6879, 0.0575], ["H", "2a", 0.4389, 0.7338, 0.4605], ["O", "2a", 0.425, 0.6153, 0.316], ["N", "2a", 0.1449, 0.1121, 0.7219], ["Cl", "2a", 0.4011, 0.0387, 0.2237]], "relaxed_in": "r²SCAN+rVV10", "starting_structure": "a measured one from the Crystallography Open Database"}, "ground_state": {"method": "r²SCAN+rVV10", "program": "dft", "energy_above_hull_meV_per_atom": 257, "magnetic_order": "none"}, "notes_on_the_results": {"notes": ["Without the coupling, neither edge is a threefold level that lies clear of the other bands, so no split-off energy is given.", "Spins at the valence edge: the band's two branches lie within 1 meV of each other. Near the zone-boundary point k = (0.5, 0, 0) they have no splitting that is linear in k, or one with a coefficient under 0.05 eV Å.", "Spins at the conduction edge: the band's two branches lie within 1 meV of each other. Near Γ they have no splitting that is linear in k, or one with a coefficient under 0.05 eV Å."]}, "run_times": {"this_property": ["r²SCAN single point, 2 runs (68 atoms): 16 s (16 k-points) and 35 s (60 k-points) on 16 vCPUs (Intel Xeon).", "r²SCAN single point with band energies, 3 runs (68 atoms, 16 k-points): from 36 s (bands at 26 k-points) to 66 s (bands at 55 k-points) on 16 vCPUs, summing to 2.5 min.", "r²SCAN+SOC single point with band energies (68 atoms, 16 k-points, with a search for the band edges over many further k-points): 5.6 min on 16 vCPUs (Intel Xeon).", "Together these used 2.4 vCPU-hours."]}}